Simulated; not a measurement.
{"formula": "Sr2PdAuIn4", "space_group": "Amm2", "property": "surface energy and work function", "of": {"face": "(1 0 0)", "termination": "half a plane of SrAu, with In at 1.58 Å beneath it as cut"}, "method": {"name": "r²SCAN on a slab", "program": "dft", "known_error": "In our r²SCAN tests, work functions were 0.2 eV too low on average and up to 0.7 (37 faces of 16 crystals), and five elements' mean surface energies within 21% of measurement; compounds' are untested."}, "notes": ["The surface stress is rough: in our test on one face of a metal, it went from 0.8 to 1.9 N/m with the mesh and the thickness.", "The cut leaves half of one plane on each side, and a face that ends in a whole plane can have very different values.", "The cut breaks 19.5 Sr–In (3.47 to 3.67 Å), 11.7 Au–In (2.84 to 2.89 Å), 3.9 In–In (3.15 Å) and 3.9 Sr–Au (3.33 Å) bonds per nm², for the two new faces together.", "The slab is bare and stoichiometric. A learned potential (PET-OMat) chose its cut and starting positions, from which r²SCAN relaxed it. A reconstruction may have been missed, and no other thickness was tried.", "The values leave out spin–orbit coupling."], "values": {"surface_energy_J_per_m2": 0.9, "work_function_eV": 2.86, "tensile_surface_stress_averaged_over_directions_N_per_m": 0.9, "outer_atoms_move_out_from_slab_middle_A": {"Sr": -0.08, "Au": -0.51}}, "structure": {"cell": {"a": 7.871, "b": 4.593, "c": 11.173}, "sites": [["Sr", "2a", 0, 0, 0], ["Sr", "2b", 0.5, 0, 0.1273], ["Pd", "2a", 0, 0, 0.2793], ["Au", "2b", 0.5, 0, 0.8435], ["In", "4c", 0.1916, 0, 0.711], ["In", "4c", 0.2996, 0, 0.4134]], "relaxed_in": "r²SCAN", "starting_structure": "a calculated one from the Open Quantum Materials Database", "slab": {"atoms": 32, "thickness_A": 15.7, "surface_cell": {"a": 6.04, "b": 8.87, "gamma": 73.3}}}, "ground_state": {"method": "r²SCAN", "program": "dft", "energy_above_hull_meV_per_atom": 4, "magnetic_order": "none"}, "notes_on_the_results": {"notes": ["Another cut of this face gives 0.9 J/m², as the mean of its two sides.", "Another cut of this face gives 0.87 J/m², as the mean of its two sides."]}, "run_times": {"this_property": ["The learned potential PET-OMat, first guess at the structure, which DFT may not use (8 atoms): 8 s on 4 vCPUs (AMD EPYC).", "The learned potential PET-OMat, screening and relaxations of candidate slabs, 3 runs (at most 112 atoms): from 33 s (1 face) to 3.2 min (14 faces) on 16 vCPUs (Intel Xeon), summing to 4.6 min.", "r²SCAN relaxation in a fixed cell, 6 runs (cell with vacuum): from 28 s (16 atoms, 64 k-points, 4 steps) to 2.5 min (48 atoms, 24 k-points, 5 steps) on 16 vCPUs, summing to 7.7 min.", "r²SCAN single point, 11 runs: from 12 s (8 atoms, 1,008 k-points) to 2.0 min (8 atoms, 1,015 k-points) on 16 vCPUs, summing to 11 min.", "Together these used 6.3 vCPU-hours.", "These runs were for 6 cuts of its faces together."]}}